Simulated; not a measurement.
{"formula": "Cd2TeSe", "space_group": "P3m1", "property": "second-order optical susceptibility", "method": {"name": "r²SCAN perturbation theory to third order, for the electrons at low frequency with the ions held, on the structure from r²SCAN+rVV10", "program": "The DFT code, with our own scripts for the figures over directions", "known_error": "The error of these figures isn't known, since our tests against measurement counted no such run."}, "notes": ["The response has local fields but no excitons, and keeps r²SCAN's own gap, which is about 0.7 eV on its k-mesh, though a mesh can miss the band edges.", "If spin–orbit coupling, which this response leaves out, makes the real gap narrower than r²SCAN's is without it, the electrons' response is probably larger, and if it closes or inverts the gap these values don't hold.", "The remaining notes are on the crystal's structure and ground state.", "Without spin–orbit coupling, a narrow gap in r²SCAN+rVV10 of a compound of Sb, Te, Hg or Tl can be too wide as well as too narrow.", "With spin–orbit coupling a gap in r²SCAN+rVV10 is usually too narrow, so it needn't be nearer the real one than the gap without."], "caution": "Some of these results are doubtful; see the notes after them.", "values": {"powder_d_pm_per_V": null, "largest_d_with_pump_and_harmonic_polarised_alike_pm_per_V": null}, "structure": {"cell": {"a": 4.459, "c": 7.303}, "sites": [["Cd", "1a", 0, 0, 0], ["Cd", "1b", "1/3", "2/3", 0.4678], ["Te", "1a", 0, 0, 0.613], ["Se", "1b", "1/3", "2/3", 0.1059]], "relaxed_in": "r²SCAN+rVV10", "starting_structure": "a calculated one from the Materials Project"}, "ground_state": {"method": "r²SCAN+rVV10", "program": "dft", "energy_above_hull_meV_per_atom": 21, "magnetic_order": "none"}, "notes_on_the_results": {"notes": ["This run failed a check, so its figures are only in these notes, as calculated, and aren't given as values. In r²SCAN+rVV10 the least direct gap is only 0.64 eV, under our limit of 0.7 eV, below which a response of third order depends strongly on the gap, and may not be converged.", "d = χ⁽²⁾/2 in pm/V, with x along a and z along c: d₃₃ = −65.6, d₂₂ = −30.3, d₃₁ = +7.21, and symmetry gives the rest.", "Kurtz and Perry's root mean square over orientations, as for a powder, is 33.9 pm/V. With the pump and its harmonic polarised alike, d reaches 65.6 pm/V, along c.", "The electrons' refractive index at low frequency is 2.641 for light polarised across c and 2.662 along it. Miller's ratio, the powder's d over the cube of the mean susceptibility of 6.01, is 0.156 pm/V. The run bounds its own numerical error at 0.08 pm/V in an entry of d.", "The remaining notes are on the crystal's structure and ground state.", "Another structure of this formula, one from the Materials Project in space group P-4m2, lies 6 meV per atom below the crystal."]}, "run_times": {"this_property": ["r²SCAN DFPT Raman tensors and χ⁽²⁾ with their ground state (4 atoms, 100 k-points, 486-point k-mesh for the density and further k-points of its own for the field's response): 3.3 min on 16 vCPUs (AMD EPYC)."]}}